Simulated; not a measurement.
{"formula": "C3H9Cl3MnN2O2", "space_group": "Pca2_1", "property": "band gap and magnetic moments under pressure", "method": {"name": "r²SCAN+U+rVV10 (U = 1.7 eV on Mn), from cells of slightly less and more volume with the shape and atoms relaxed, at 0 K", "program": "dft", "known_error": "In our tests of r²SCAN on nine mostly stiff crystals without moments, the gap's dE/d ln V was on average 1.0 eV from the measured one and its dE/dP 7 meV per GPa, though a soft crystal's error per GPa can be many times that, and those tests say nothing of a magnet's slopes."}, "notes": ["Its molecules, chains or layers are only weakly bound to one another, so the modulus, and any slope per GPa, is rough.", "The remaining notes are on the crystal's structure and ground state.", "In our tests on oxides of divalent Mn or Ni, the gap in r²SCAN with a U was mostly too narrow, by up to 1.8 eV.", "r²SCAN+U+rVV10 can choose the wrong magnetic order, or give one to a crystal that really has none."], "caution": "Some of these results are doubtful; see the notes after them.", "structure": {"cell": {"a": 11.466, "b": 9.199, "c": 9.003}, "sites": [["N", "4a", 0.0391, 0.058, 0], ["N", "4a", 0.1176, 0.8587, 0.072], ["H", "4a", -0.017, 0.1304, 0.9508], ["H", "4a", 0.0331, 0.1485, 0.4317], ["H", "4a", 0.1264, 0.6643, 0.6477], ["H", "4a", 0.13, 0.7495, 0.0859], ["H", "4a", 0.1424, 0.3503, 0.5102], ["H", "4a", 0.1553, 0.2078, 0.1076], ["H", "4a", 0.1887, 0.6606, 0.8019], ["H", "4a", 0.2031, 0.3474, 0.354], ["H", "4a", 0.2571, 0.9491, 0.2025], ["Mn", "4a", 0.0023, 0.5176, 0.3266], ["C", "4a", 0.0312, 0.9141, 0.9917], ["C", "4a", 0.1326, 0.096, 0.0873], ["C", "4a", 0.1825, 0.9694, 0.133], ["O", "4a", 0.1119, 0.6608, 0.7548], ["O", "4a", 0.1268, 0.3528, 0.4031], ["Cl", "4a", 0.103, 0.5038, 0.0757], ["Cl", "4a", 0.1374, 0.2919, 0.7423], ["Cl", "4a", 0.1473, 0.7084, 0.4138]], "relaxed_in": "r²SCAN+U+rVV10 (U = 1.7 eV on Mn)", "starting_structure": "a measured one from the Crystallography Open Database"}, "values": {"gap_slope_with_pressure_meV_per_GPa": 23.0, "gap_slope_with_log_volume_eV": -0.45, "least_direct_gap_slope_with_log_volume_eV": -0.44, "log_moment_slope_with_log_volume": 0.01, "hydrostatic_bulk_modulus_GPa": 19.8}, "ground_state": {"method": "r²SCAN+U+rVV10", "program": "dft", "energy_above_hull_meV_per_atom": 128, "band_gap_eV": 4.17, "magnetic_order": "antiferromagnetic"}, "notes_on_the_results": {"notes": ["With 2% less and more volume (steps of 0.02 in ln V), and the shape and atoms relaxed, in the same magnetic order, the pressure changes by +0.42 and −0.37 GPa, which is a bulk modulus of 19.8 GPa. Each 1% of volume changes a by 0.37%, b by 0.37% and c by 0.26%.", "The r²SCAN+U+rVV10 gap changes by +8 meV when squeezed and by −10 meV when stretched, so dE/d ln V is −0.45 eV and dE/dP is 23.0 meV per GPa.", "The least direct gap changes by +7 meV when squeezed and by −10 meV when stretched, so its dE/d ln V is −0.44 eV and its dE/dP is 22.2 meV per GPa.", "The integral of the spin density's size, which is 0.25 μB per atom, changes by −0.03% when squeezed and by +0.03% when stretched, so d ln m/d ln V is 0.01.", "A slope of under 1 eV in the volume is within the method's error, so even its sign is unsure."]}, "run_times": {"this_property": ["r²SCAN+U+rVV10 relaxation in a fixed cell, 6 runs (80 atoms, 54 k-points, spin-polarised): from 2.1 min (3 steps) to 4.7 min (7 steps) on 16 vCPUs (AMD EPYC), summing to 22 min.", "r²SCAN+U+rVV10 single point with band energies, 3 runs (80 atoms, 54 k-points, bands at 23 k-points, spin-polarised): 86 s to 2.9 min each on 16 vCPUs, summing to 6.0 min.", "Together these used 7.5 vCPU-hours."]}}